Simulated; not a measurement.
{"formula": "BaLa2O4", "space_group": "Pnma", "property": "vacancy", "of": {"defect": "Ba vacancy", "charge": 0}, "method": {"name": "r²SCAN supercell, relaxed in a fixed cell", "program": "dft", "known_error": "In 25 pure metals the vacancy's energy was 0.3 eV from the measured one on average and up to 1.1 eV off, and five vacancies other than O's in compounds with a gap were 0.2 to 1.1 eV too low; no alloy or metallic compound was checked, and of magnetic compounds only two oxides, whose O vacancies were 0.3 and 0.9 eV too high."}, "notes": ["It is in a supercell of 84 atoms that repeats every 10.7 Å.", "In the compound the chemical potential of Ba is at most its element's, and wherever it is lower, the vacancy costs less by as much.", "Only the neutral defect was calculated, though in a crystal with a gap a charged one may cost less.", "The remaining notes are on the crystal's structure and ground state.", "The gap in r²SCAN is typically 20 to 30% too narrow, by our tests."], "caution": "Some of these results are doubtful; see the notes after them.", "values": {"formation_energy_with_its_atom_put_in_its_element_eV": 7.51, "element_as": "bcc Ba (space group Im-3m)", "change_of_net_moment_muB": 0.0}, "structure": {"cell": {"a": 10.715, "b": 3.703, "c": 12.652}, "sites": [["Ba", "4c", 0.2508, 0.25, 0.1456], ["La", "4c", 0.0733, 0.25, 0.8851], ["La", "4c", 0.0844, 0.25, 0.3886], ["O", "4c", 0.0684, 0.25, 0.5778], ["O", "4c", 0.2852, 0.25, 0.8219], ["O", "4c", 0.3726, 0.25, 0.5164], ["O", "4c", 0.4915, 0.25, 0.2837]], "relaxed_in": "r²SCAN", "starting_structure": "a calculated one from the Materials Project"}, "ground_state": {"method": "r²SCAN", "program": "dft", "energy_above_hull_meV_per_atom": 0, "magnetic_order": "none"}, "notes_on_the_results": {"notes": ["With no atom moved, it would take 9.52 eV in a run without spin, and perhaps far less with spin.", "Relaxing moves the nearest atoms: 8 O by between 0.52 Å inwards and 0.38 Å outwards. That counts only the distance from the site, and the whole move is up to 1.10 Å. The distances that shorten by 0.4 Å or more, to under 3.6 Å, are 1 La–O from 3.49 to 2.55 Å and 1 O–O from 3.35 to 1.51 Å.", "The crystal's gap in r²SCAN is 3.59 eV, and the vacancy leaves no level deep in it, and no free electrons or holes.", "A learned potential (PET-OMat) gave DFT its first guess, and found no other low minimum by pushing the atoms around this vacancy. Four further starting structures for DFT had a new bond between two of the vacancy's anions. One of those gave the lowest form. Also relaxed: the same site from its first guess, 0.05 eV higher (its largest move is O's 0.33 Å); the same site from a starting structure with bonded anions, 0.50 eV higher (its largest move is O's 1.92 Å and its shortest new contact is O–O at 1.48 Å); the same site from a starting structure with bonded anions, 0.68 eV higher (its largest move is O's 2.04 Å and its shortest new contact is O–O at 1.47 Å); the same site from a starting structure with bonded anions, 0.78 eV higher."]}, "run_times": {"this_property": ["The learned potential PET-OMat, relaxations of a supercell with a vacancy (83 atoms, 1 defect position): 46 s on 16 vCPUs (AMD EPYC).", "r²SCAN relaxation in a fixed cell, 9 runs (4 k-points): from 42 s (83 atoms, 5 steps) to 97 s (83 atoms, spin-polarised, 4 steps) on 16 vCPUs (AMD EPYC), summing to 8.9 min.", "r²SCAN single point, 16 runs: from 14 s (28 atoms, 81 k-points) to 2.4 min (83 atoms, 3×3×3 k-mesh) on 16 vCPUs (AMD EPYC), summing to 16 min.", "r²SCAN single point (28 atoms, 12 k-points): 15 s on 4 vCPUs (Intel Xeon 6975P-C).", "Together these used 6.7 vCPU-hours.", "Its runs, timed or not, include those on the perfect crystal, but not any shared ones behind its element's energy."]}}